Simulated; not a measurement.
{"material": "Sc(0001) on Ta₂B(101) (CuAl₂ structure)", "family": "metal films on borides", "design": {"metal": "Sc(0001)", "substrate": "Ta2B(101)"}, "interface": "Sc(0001) on Ta₂B(101) (CuAl₂ structure)", "metal_structure": "hcp", "model": "A clean film on a clean face, at 0 K. It is strained to a common cell with at least six of its atoms to a layer, and never to a smaller one or a multiple of that, even where the two lattices match, so it usually meets the face at many different sites. The work of adhesion is the work to part them, or twice the metal's surface energy if that is less. The contact angle follows from it by the Young–Dupré equation.", "method": "r²SCAN+rVV10 with PAW at 450 eV, in the DFT code. The learned potential PET-MAD searched for the face's reconstruction and the film's placing, and DFT relaxed the lowest that it found, with the ceramic's lower half held and the film's outer layers rigid. There is no dipole correction. Each material's crystal and surface energy, and an insulator's band edges, were calculated once beforehand, and aren't among this design's timed runs.", "check_against_measurements": {"summary": "The work of adhesion was compared with published wetting, mostly read at second hand (Samsonov 1973, Passerone 2006 and 2007, and others). Nearly all is of liquid drops, whose works were divided by 0.78, the median ratio of the liquids' measured tensions to the calculated surface energies. On 18 pairs, changes were 1.21 J/m² off, against 1.36 for predicting none. All 18 were calculated to wet fully, though 13 were measured at over 90°, perhaps on oxidised faces. Each value is then twice the metal's surface energy, whatever the substrate. With one disputed pair, Cu on TiB₂, the method is no better than predicting no change. The height is unchecked. Those pairs are all on TiB₂, ZrB₂ and HfB₂, so the other borides are unchecked, as are films of Sb, Bi and compounds.", "properties": {"work of adhesion": {"bar": "missed, with an error in a change of 1.21 J/m² where at most 0.45 was allowed, and 55% of signs right where 80% were needed", "least_change_taken_as_resolved": "1.3 J/m²"}}}, "work_of_adhesion_J_per_m2": 3.0, "work_to_part_J_per_m2": 3.89, "work_to_part_before_sides_relax_J_per_m2": 4.46, "work_to_part_by_PET_MAD_J_per_m2": 3.64, "given_back_as_sides_relax_J_per_m2": {"film": 0.47, "ceramic": 0.1}, "contact_angle_degrees": 0, "metal_surface_energy_J_per_m2": 1.5, "ceramic_surface_energy_mean_of_both_faces_J_per_m2": 3.65, "first_layer_above_highest_ceramic_atom_angstrom": 1.89, "first_layer_to_nearest_ceramic_atom": {"Sc–Ta": {"least_angstrom": 2.71, "mean_angstrom": 2.86, "film_atoms": 7, "film_atoms_near_the_least": 7, "near_means_within_angstrom": 0.35}, "Sc–B": {"least_angstrom": 2.45, "mean_angstrom": 2.94, "film_atoms": 7, "film_atoms_near_the_least": 3, "near_means_within_angstrom": 0.35}}, "in_the_top_angstrom_of_a_cell_of_the_bare_face": "2 Ta and 1 B", "area_angstrom2": 65.3, "film_principal_strains": [0.0047, -0.0259], "angle_as_laid_between_film_shortest_in_plane_bond_and_face_shortest_repeat_degrees": 23.3, "k_mesh": [5, 2, 1], "crystals": ["Ta₂B is indexed in I4/mcm, with a = 5.775 Å, c = 4.853 Å, as DFT relaxed it. It started from the Crystallography Open Database's entry 1511330, which PET-MAD relaxed first."], "structure_relaxed_by_PET_MAD": {"cell_angstrom": [[3.511, 4.586, 0.0], [-10.739, 4.586, 0.0], [0.0, 0.0, 30.749]], "elements": ["Ta", "Ta", "Ta", "B", "B", "B", "Ta", "Ta", "Ta", "Ta", "Ta", "Ta", "B", "B", "B", "Ta", "Ta", "Ta", "Ta", "Ta", "Ta", "B", "B", "B", "Ta", "Ta", "Ta", "Ta", "Ta", "Ta", "B", "B", "B", "Ta", "Ta", "Ta", "Ta", "Ta", "Ta", "B", "B", "B", "Ta", "Ta", "Ta", "Ta", "Ta", "Ta", "B", "B", "B", "Ta", "Ta", "Ta", "Sc", "Sc", "Sc", "Sc", "Sc", "Sc", "Sc", "Sc", "Sc", "Sc", "Sc", "Sc", "Sc", "Sc", "Sc", "Sc", "Sc", "Sc", "Sc", "Sc", "Sc", "Sc", "Sc", "Sc", "Sc", "Sc", "Sc", "Sc"], "positions_angstrom": [[-6.762, 3.954, 5.5], [2.738, 3.954, 5.5], [-2.012, 3.954, 5.5], [-5.694, 8.023, 5.976], [0.295, 3.438, 5.976], [-4.455, 3.438, 5.976], [-4.429, 5.758, 6.018], [-9.179, 5.758, 6.018], [0.321, 5.758, 6.018], [-2.055, 6.34, 7.234], [-6.805, 6.34, 7.234], [-0.816, 1.755, 7.234], [-6.669, 8.757, 7.446], [-0.68, 4.171, 7.446], [-5.43, 4.171, 7.446], [-7.874, 3.683, 7.908], [1.626, 3.683, 7.908], [-3.124, 3.683, 7.908], [-4.492, 5.802, 9.08], [-9.242, 5.802, 9.08], [0.258, 5.802, 9.08], [-2.155, 5.293, 9.565], [-6.905, 5.293, 9.565], [-0.916, 0.708, 9.565], [-5.612, 3.084, 9.727], [-6.851, 7.669, 9.727], [-0.862, 3.084, 9.727], [-8.01, 3.629, 11.025], [1.486, 3.631, 10.998], [-3.275, 3.637, 11.017], [-3.182, 6.04, 11.123], [-7.92, 6.029, 11.1], [-1.939, 1.443, 11.092], [-5.614, 5.55, 11.651], [0.378, 0.972, 11.623], [-0.871, 5.565, 11.636], [-5.746, 3.099, 12.853], [-6.989, 7.683, 12.795], [-1.027, 3.1, 12.76], [-4.701, 7.197, 13.35], [1.283, 2.622, 13.284], [-3.439, 2.585, 13.308], [-3.344, 5.023, 13.492], [-8.087, 5.053, 13.454], [1.424, 5.036, 13.415], [-5.745, 5.584, 14.872], [0.268, 1.031, 14.759], [-0.966, 5.538, 14.792], [-5.692, 7.989, 14.82], [0.288, 3.377, 14.675], [-4.458, 3.381, 14.993], [-3.385, 7.413, 15.303], [-8.111, 7.504, 15.223], [-2.11, 2.743, 15.242], [-5.763, 7.208, 17.319], [-2.55, 8.568, 17.724], [-8.306, 9.567, 17.306], [-4.915, 9.99, 16.902], [-11.111, 11.176, 17.457], [-7.318, 12.475, 17.137], [-13.94, 9.623, 16.924], [-6.34, 9.078, 20.009], [-3.377, 10.331, 20.084], [-8.959, 10.996, 20.025], [-9.381, 7.74, 20.002], [-11.525, 12.943, 20.138], [-11.985, 9.641, 20.024], [-3.837, 6.977, 20.036], [-5.697, 7.251, 22.657], [-2.658, 8.561, 22.657], [-8.264, 9.216, 22.657], [-5.225, 10.526, 22.657], [-10.83, 11.181, 22.657], [-7.792, 12.491, 22.657], [-13.869, 9.871, 22.657], [-6.395, 8.998, 25.249], [-3.356, 10.308, 25.249], [-8.962, 10.963, 25.249], [-9.434, 7.688, 25.249], [-11.529, 12.928, 25.249], [-12.001, 9.653, 25.249], [-3.828, 7.032, 25.249]]}, "structure_relaxed_by_DFT": {"cell_angstrom": [[3.511, 4.586, 0.0], [-10.739, 4.586, 0.0], [0.0, 0.0, 30.749]], "elements": ["Ta", "Ta", "Ta", "B", "B", "B", "Ta", "Ta", "Ta", "Ta", "Ta", "Ta", "B", "B", "B", "Ta", "Ta", "Ta", "Ta", "Ta", "Ta", "B", "B", "B", "Ta", "Ta", "Ta", "Ta", "Ta", "Ta", "B", "B", "B", "Ta", "Ta", "Ta", "Ta", "Ta", "Ta", "B", "B", "B", "Ta", "Ta", "Ta", "Ta", "Ta", "Ta", "B", "B", "B", "Ta", "Ta", "Ta", "Sc", "Sc", "Sc", "Sc", "Sc", "Sc", "Sc", "Sc", "Sc", "Sc", "Sc", "Sc", "Sc", "Sc", "Sc", "Sc", "Sc", "Sc", "Sc", "Sc", "Sc", "Sc", "Sc", "Sc", "Sc", "Sc", "Sc", "Sc"], "positions_angstrom": [[-6.762, 3.954, 5.5], [2.738, 3.954, 5.5], [-2.012, 3.954, 5.5], [-5.694, 8.023, 5.976], [0.295, 3.438, 5.976], [-4.455, 3.438, 5.976], [-4.429, 5.758, 6.018], [-9.179, 5.758, 6.018], [0.321, 5.758, 6.018], [-2.055, 6.34, 7.234], [-6.805, 6.34, 7.234], [-0.816, 1.755, 7.234], [-6.669, 8.757, 7.446], [-0.68, 4.171, 7.446], [-5.43, 4.171, 7.446], [-7.874, 3.683, 7.908], [1.626, 3.683, 7.908], [-3.124, 3.683, 7.908], [-4.492, 5.802, 9.08], [-9.242, 5.802, 9.08], [0.258, 5.802, 9.08], [-2.155, 5.293, 9.565], [-6.905, 5.293, 9.565], [-0.916, 0.708, 9.565], [-5.612, 3.084, 9.727], [-6.851, 7.669, 9.727], [-0.862, 3.084, 9.727], [-8.012, 3.643, 10.999], [1.482, 3.651, 10.982], [-3.278, 3.656, 10.996], [-3.216, 6.073, 11.158], [-7.957, 6.059, 11.126], [-1.979, 1.473, 11.124], [-5.638, 5.54, 11.631], [0.345, 0.964, 11.604], [-0.895, 5.565, 11.618], [-5.726, 3.096, 12.838], [-6.969, 7.668, 12.773], [-1.02, 3.094, 12.742], [-4.685, 7.185, 13.309], [1.278, 2.596, 13.237], [-3.441, 2.585, 13.277], [-3.331, 4.993, 13.481], [-8.082, 5.016, 13.441], [1.423, 5.013, 13.415], [-5.753, 5.588, 14.792], [0.27, 1.02, 14.707], [-0.974, 5.533, 14.743], [-5.694, 7.974, 14.788], [0.261, 3.353, 14.633], [-4.461, 3.376, 14.921], [-3.398, 7.423, 15.284], [-8.134, 7.519, 15.186], [-2.096, 2.733, 15.206], [-5.81, 7.212, 17.254], [-2.528, 8.654, 17.712], [-8.361, 9.651, 17.22], [-4.897, 9.928, 16.785], [-11.214, 11.158, 17.401], [-7.27, 12.454, 17.062], [-13.995, 9.576, 16.8], [-6.313, 9.11, 19.894], [-3.368, 10.32, 20.041], [-8.934, 11.013, 19.895], [-9.306, 7.726, 19.843], [-11.5, 12.929, 20.039], [-11.925, 9.622, 19.949], [-3.822, 6.92, 19.816], [-5.692, 7.218, 22.534], [-2.654, 8.529, 22.534], [-8.259, 9.184, 22.534], [-5.221, 10.494, 22.534], [-10.826, 11.149, 22.534], [-7.787, 12.459, 22.534], [-13.865, 9.839, 22.534], [-6.391, 8.965, 25.127], [-3.352, 10.276, 25.127], [-8.958, 10.931, 25.127], [-9.43, 7.655, 25.127], [-11.525, 12.896, 25.127], [-11.997, 9.62, 25.127], [-3.824, 7.0, 25.127]]}, "work_of_adhesion_is_capped": "The calculated work to part is larger than the metal's own work of cohesion, so the work of adhesion is the latter. The work to part is the interface's, and a margin of under about 0.1 J/m² doesn't settle which would break first.", "run_times": ["search of a film's placings with PET-MAD (82 atoms): 87 s on 16 vCPUs (AMD EPYC).", "r²SCAN+rVV10 relaxation of a slab, 5 runs (28 to 82 atoms): 30 to 759 s each on 16 vCPUs (AMD EPYC, Intel Xeon)."]}